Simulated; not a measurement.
{"series": "The size of W on a site of Al in metals", "what_changes": "the host", "about": "These values are gathered from the members' own records, and the series may have further members that aren't given here. A pair of members is compared in the methods that have both. The methods disagree on it if two put it in opposite orders, each by more than any stated margin, and it's otherwise too close to tell if one is within that margin. Signs are counted likewise. A percentage is null where the mean size is within the margin. Agreement between methods doesn't show that they're right.", "quantities": [{"quantity": "the relaxation volume, in Å³", "methods_and_checks": ["Plane-wave PAW DFT, from supercells' stresses, with each method on its own lattice. On about 4×4×4 k-points the main method (PBEsol, or RPBE in Fe, Co and Ni) missed 63 measured volumes of solutes and vacancies in elemental metals by just over 25% of their mean size on average, with every clear sign right, which narrowly fails a mark that was set beforehand. It was worst in iron and for both vacancies that were checked, whose contractions came out about twice the measured ones. No compound was checked. The series' departures from straight lines depend on the k-mesh, and are unsure."], "members": [{"member": "B2 NiAl", "PBEsol": 4.7, "r²SCAN": 5.0, "RPBE": 4.7}, {"member": "B2 RuAl", "PBEsol": 3.1, "r²SCAN": 3.4, "RPBE": 3.1}, {"member": "L1₂ Al3Sc", "PBEsol": 2.0, "r²SCAN": 2.3, "RPBE": 2.2}, {"member": "θ-phase CuAl2", "PBEsol": -3.5, "r²SCAN": -2.7, "RPBE": -3.9}], "agreement": {"margin": 0.7, "all methods": {"on_each_member's_sign": {"agree": 4, "disagree": 0}, "on_each_pair's_order": {"agree": 6, "disagree": 0}}, "r²SCAN against PBEsol": {"on_each_member's_sign": {"agree": 4, "disagree": 0}, "on_each_pair's_order": {"agree": 6, "disagree": 0}, "mean_difference": 0.425, "mean_absolute_difference_as_percent_of_the_mean_size": 12.8, "mean_absolute_difference_in_changes_between_members_as_percent_of_their_mean_size": 5.8}, "RPBE against PBEsol": {"on_each_member's_sign": {"agree": 4, "disagree": 0}, "on_each_pair's_order": {"agree": 6, "disagree": 0}, "mean_difference": -0.05, "mean_absolute_difference_as_percent_of_the_mean_size": 4.5, "mean_absolute_difference_in_changes_between_members_as_percent_of_their_mean_size": 7.0}}}]}